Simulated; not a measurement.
{"material": "amorphous Ca₀.₈Ta₀.₂O₁.₁₁N₀.₁₂ on GaN", "family": "amorphous insulators on GaN and silicon carbide", "design": {"channel": "GaN", "host": "Ca", "guest": "Ta", "share": 0.2, "nitrogen": 0.1}, "what": "one periodic stack of amorphous Ca₀.₈Ta₀.₂O₁.₁₁N₀.₁₂ and GaN(0001), with two interfaces", "formula": "Ca40Ga120Ta10H18N126O65", "method": "Quenched from the melt with the learned potential PET-MAD, and partly relaxed in r²SCAN with the channel's inner planes held. The barriers use this stack's line-up, HSE06 edges for the channel, and dielectric-dependent PBE0 edges for the vibrating glass. The channel is two mirrored halves, whose backs are capped with hydrogen and face each other across a gap.", "check_against_measurements": {"summary": "Barriers for holes were compared with 18 photoemission values from three groups, mostly of simple oxides on GaN. A change of insulator within one group's values was 0.63 eV off, against 1.03 eV for predicting no change, but among the metal oxides alone it was hardly better than predicting no change. Barriers for electrons failed the same check (1.6 eV off, no better than no change), and oxynitrides, the interface's own dipole and the other properties are unchecked.", "properties": {"barrier for holes": {"bar": "missed, with an error in a change of 0.63 eV, where 0.5 was allowed and predicting no change gives 1.03", "least_change_taken_as_resolved": "0.65 eV"}}, "failed": {"barrier for electrons": "an error in a change of 1.63 eV, against a bar of 0.50 and 1.60 for predicting no change"}}, "known_limit": "Against 12 measured cases on GaN and SiC, ten of this method's conduction edges were within about 0.8 eV, as often high as low. MgO's was about 3 eV too low, and that of an oxide of Al and Ti 1.5 eV too high. So a change in the barrier for electrons between insulators was no better than predicting none.", "caveats": ["By our own rule, a cell is partly crystallised if its cations' strongest Bragg peak is over half a perfect crystal's. Glassy ones have 0.15 to 0.4 of it, and some lie between.", "The hybrid's gaps of these glasses can miss those of real films by about 2 eV either way. Silica's is 9.9 eV against a measured 8.9 (Afanas'ev and Stesmans, 2000), and MgO's barriers on GaN are 2.3 eV for holes and 0.1 for electrons, against a measured 1.2 and 2.8 (Supardan and colleagues, 2019)."], "quench_ps": 13.8, "partly_crystallised": false, "strongest_bragg_peak_of_the_cations": 0.339, "barriers_ev": {"electrons": 1.204, "holes": 0.353}, "r2scan_gap_at_one_k_point_ev": 0.106, "largest_force_left_ev_angstrom": 0.873, "structure_from_learned_potential": {"lattice_angstrom": [[9.567, 5.524, 0.0], [-9.567, 5.524, 0.0], [0.0, 0.0, 49.661]], "sites_fractional": [["Ga", 0.99, 0.4906, 0.5643], ["Ga", 0.1563, 0.8279, 0.5654], ["Ga", 0.9908, 0.9961, 0.5668], ["Ga", 0.1636, 0.3288, 0.5702], ["Ga", 0.3281, 0.6718, 0.5684], ["Ga", 0.3342, 0.1664, 0.5676], ["Ga", 0.4999, 0.5031, 0.5649], ["Ga", 0.6672, 0.833, 0.5571], ["Ga", 0.5174, 0.0065, 0.5644], ["Ga", 0.6662, 0.3419, 0.5552], ["Ga", 0.833, 0.6658, 0.5657], ["Ga", 0.8366, 0.1714, 0.5573], ["N", 0.1601, 0.6617, 0.5531], ["N", 0.3379, 0.997, 0.5542], ["N", 0.1641, 0.1634, 0.5548], ["N", 0.3296, 0.5015, 0.5552], ["N", 0.4979, 0.8311, 0.5521], ["N", 0.4955, 0.3353, 0.5516], ["N", 0.6673, 0.6664, 0.5515], ["N", 0.8299, 0.0026, 0.5498], ["N", 0.6719, 0.1761, 0.5499], ["N", 0.8342, 0.5048, 0.5495], ["N", 0.9944, 0.833, 0.552], ["N", 0.0064, 0.3327, 0.5514], ["Ga", 0.1666, 0.6669, 0.5133], ["Ga", 0.3328, 0.9995, 0.5138], ["Ga", 0.1662, 0.1668, 0.5143], ["Ga", 0.3314, 0.5001, 0.5143], ["Ga", 0.4969, 0.8319, 0.5119], ["Ga", 0.4958, 0.3329, 0.5115], ["Ga", 0.6671, 0.6644, 0.5116], ["Ga", 0.8352, 0.0002, 0.5103], ["Ga", 0.6659, 0.1658, 0.51], ["Ga", 0.8364, 0.5033, 0.5107], ["Ga", 0.9997, 0.8334, 0.5129], ["Ga", 0.0041, 0.3358, 0.5118], ["N", 0.0, 0.5, 0.4998], ["N", 0.1667, 0.8333, 0.4998], ["N", 0.0, 0.0, 0.4998], ["N", 0.1667, 0.3333, 0.4998], ["N", 0.3333, 0.6667, 0.4998], ["N", 0.3333, 0.1667, 0.4998], ["N", 0.5, 0.5, 0.4998], ["N", 0.6667, 0.8333, 0.4998], ["N", 0.5, 0.0, 0.4998], ["N", 0.6667, 0.3333, 0.4998], ["N", 0.8333, 0.6667, 0.4998], ["N", 0.8333, 0.1667, 0.4998], ["Ga", 0.0, 0.5, 0.4604], ["Ga", 0.1667, 0.8333, 0.4604], ["Ga", 0.0, 0.0, 0.4604], ["Ga", 0.1667, 0.3333, 0.4604], ["Ga", 0.3333, 0.6667, 0.4604], ["Ga", 0.3333, 0.1667, 0.4604], ["Ga", 0.5, 0.5, 0.4604], ["Ga", 0.6667, 0.8333, 0.4604], ["Ga", 0.5, 0.0, 0.4604], ["Ga", 0.6667, 0.3333, 0.4604], ["Ga", 0.8333, 0.6667, 0.4604], ["Ga", 0.8333, 0.1667, 0.4604], ["N", 0.1667, 0.6667, 0.4475], ["N", 0.3333, 1.0, 0.4475], ["N", 0.1667, 0.1667, 0.4475], ["N", 0.3333, 0.5, 0.4475], ["N", 0.5, 0.8333, 0.4475], ["N", 0.5, 0.3333, 0.4475], ["N", 0.6667, 0.6667, 0.4475], ["N", 0.8333, 1.0, 0.4475], ["N", 0.6667, 0.1667, 0.4475], ["N", 0.8333, 0.5, 0.4475], ["N", 0.0, 0.8333, 0.4475], ["N", 1.0, 0.3333, 0.4475], ["Ga", 0.1667, 0.6667, 0.4081], ["Ga", 0.3333, 1.0, 0.4081], ["Ga", 0.1667, 0.1667, 0.4081], ["Ga", 0.3333, 0.5, 0.4081], ["Ga", 0.5, 0.8333, 0.4081], ["Ga", 0.5, 0.3333, 0.4081], ["Ga", 0.6667, 0.6667, 0.4081], ["Ga", 0.8333, 1.0, 0.4081], ["Ga", 0.6667, 0.1667, 0.4081], ["Ga", 0.8333, 0.5, 0.4081], ["Ga", 0.0, 0.8333, 0.4081], ["Ga", 1.0, 0.3333, 0.4081], ["N", 0.0, 0.5, 0.3952], ["N", 0.1667, 0.8333, 0.3952], ["N", 0.0, 0.0, 0.3952], ["N", 0.1667, 0.3333, 0.3952], ["N", 0.3333, 0.6667, 0.3952], ["N", 0.3333, 0.1667, 0.3952], ["N", 0.5, 0.5, 0.3952], ["N", 0.6667, 0.8333, 0.3952], ["N", 0.5, 0.0, 0.3952], ["N", 0.6667, 0.3333, 0.3952], ["N", 0.8333, 0.6667, 0.3952], ["N", 0.8333, 0.1667, 0.3952], ["Ga", 0.0, 0.5, 0.3558], ["Ga", 0.1667, 0.8333, 0.3558], ["Ga", 0.0, 0.0, 0.3558], ["Ga", 0.1667, 0.3333, 0.3558], ["Ga", 0.3333, 0.6667, 0.3558], ["Ga", 0.3333, 0.1667, 0.3558], ["Ga", 0.5, 0.5, 0.3558], ["Ga", 0.6667, 0.8333, 0.3558], ["Ga", 0.5, 0.0, 0.3558], ["Ga", 0.6667, 0.3333, 0.3558], ["Ga", 0.8333, 0.6667, 0.3558], ["Ga", 0.8333, 0.1667, 0.3558], ["N", 0.1667, 0.6667, 0.3429], ["N", 0.3333, 1.0, 0.3429], ["N", 0.1667, 0.1667, 0.3429], ["N", 0.3333, 0.5, 0.3429], ["N", 0.5, 0.8333, 0.3429], ["N", 0.5, 0.3333, 0.3429], ["N", 0.6667, 0.6667, 0.3429], ["N", 0.8333, 1.0, 0.3429], ["N", 0.6667, 0.1667, 0.3429], ["N", 0.8333, 0.5, 0.3429], ["N", 0.0, 0.8333, 0.3429], ["N", 1.0, 0.3333, 0.3429], ["H", 0.3333, 1.0, 0.3224], ["H", 0.1667, 0.1667, 0.3224], ["H", 0.3333, 0.5, 0.3224], ["H", 0.5, 0.8333, 0.3224], ["H", 0.6667, 0.6667, 0.3224], ["H", 0.6667, 0.1667, 0.3224], ["H", 0.8333, 0.5, 0.3224], ["H", 0.0, 0.8333, 0.3224], ["H", 1.0, 0.3333, 0.3224], ["Ga", 0.0042, 0.5087, 0.9966], ["Ga", 0.1662, 0.829, 0.003], ["Ga", 0.0062, 0.0021, 0.0001], ["Ga", 0.1654, 0.3317, 0.0001], ["Ga", 0.3405, 0.6662, 0.0025], ["Ga", 0.3402, 0.1678, 0.002], ["Ga", 0.4934, 0.4885, 0.0043], ["Ga", 0.6712, 0.8456, 0.0041], ["Ga", 0.5018, 0.0021, 0.0019], ["Ga", 0.6706, 0.3316, 0.9954], ["Ga", 0.8156, 0.6628, 0.9985], ["Ga", 0.8375, 0.1679, 0.9975], ["N", 0.1709, 0.6652, 0.0131], ["N", 0.3319, 0.9978, 0.0138], ["N", 0.171, 0.1676, 0.0131], ["N", 0.3289, 0.4943, 0.0143], ["N", 0.5008, 0.8374, 0.0146], ["N", 0.508, 0.33, 0.0137], ["N", 0.6575, 0.6675, 0.0138], ["N", 0.843, 0.0072, 0.0131], ["N", 0.672, 0.1687, 0.0117], ["N", 0.8327, 0.5028, 0.01], ["N", 0.994, 0.8273, 0.0111], ["N", 0.9999, 0.3377, 0.0108], ["Ga", 0.1663, 0.6651, 0.0526], ["Ga", 0.3335, 1.0, 0.0532], ["Ga", 0.1673, 0.1672, 0.0526], ["Ga", 0.3319, 0.4987, 0.0533], ["Ga", 0.4997, 0.834, 0.0536], ["Ga", 0.5021, 0.3322, 0.0529], ["Ga", 0.6663, 0.6668, 0.0532], ["Ga", 0.8357, 0.0027, 0.0527], ["Ga", 0.6685, 0.1683, 0.0516], ["Ga", 0.833, 0.4997, 0.0508], ["Ga", 0.9983, 0.8322, 0.0521], ["Ga", 0.9996, 0.3342, 0.0512], ["N", 0.0, 0.5, 0.0652], ["N", 0.1667, 0.8333, 0.0652], ["N", 0.0, 0.0, 0.0652], ["N", 0.1667, 0.3333, 0.0652], ["N", 0.3333, 0.6667, 0.0652], ["N", 0.3333, 0.1667, 0.0652], ["N", 0.5, 0.5, 0.0652], ["N", 0.6667, 0.8333, 0.0652], ["N", 0.5, 0.0, 0.0652], ["N", 0.6667, 0.3333, 0.0652], ["N", 0.8333, 0.6667, 0.0652], ["N", 0.8333, 0.1667, 0.0652], ["Ga", 0.0, 0.5, 0.1046], ["Ga", 0.1667, 0.8333, 0.1046], ["Ga", 0.0, 0.0, 0.1046], ["Ga", 0.1667, 0.3333, 0.1046], ["Ga", 0.3333, 0.6667, 0.1046], ["Ga", 0.3333, 0.1667, 0.1046], ["Ga", 0.5, 0.5, 0.1046], ["Ga", 0.6667, 0.8333, 0.1046], ["Ga", 0.5, 0.0, 0.1046], ["Ga", 0.6667, 0.3333, 0.1046], ["Ga", 0.8333, 0.6667, 0.1046], ["Ga", 0.8333, 0.1667, 0.1046], ["N", 0.1667, 0.6667, 0.1175], ["N", 0.3333, 1.0, 0.1175], ["N", 0.1667, 0.1667, 0.1175], ["N", 0.3333, 0.5, 0.1175], ["N", 0.5, 0.8333, 0.1175], ["N", 0.5, 0.3333, 0.1175], ["N", 0.6667, 0.6667, 0.1175], ["N", 0.8333, 1.0, 0.1175], ["N", 0.6667, 0.1667, 0.1175], ["N", 0.8333, 0.5, 0.1175], ["N", 0.0, 0.8333, 0.1175], ["N", 1.0, 0.3333, 0.1175], ["Ga", 0.1667, 0.6667, 0.1569], ["Ga", 0.3333, 1.0, 0.1569], ["Ga", 0.1667, 0.1667, 0.1569], ["Ga", 0.3333, 0.5, 0.1569], ["Ga", 0.5, 0.8333, 0.1569], ["Ga", 0.5, 0.3333, 0.1569], ["Ga", 0.6667, 0.6667, 0.1569], ["Ga", 0.8333, 1.0, 0.1569], ["Ga", 0.6667, 0.1667, 0.1569], ["Ga", 0.8333, 0.5, 0.1569], ["Ga", 0.0, 0.8333, 0.1569], ["Ga", 1.0, 0.3333, 0.1569], ["N", 0.0, 0.5, 0.1698], ["N", 0.1667, 0.8333, 0.1698], ["N", 0.0, 0.0, 0.1698], ["N", 0.1667, 0.3333, 0.1698], ["N", 0.3333, 0.6667, 0.1698], ["N", 0.3333, 0.1667, 0.1698], ["N", 0.5, 0.5, 0.1698], ["N", 0.6667, 0.8333, 0.1698], ["N", 0.5, 0.0, 0.1698], ["N", 0.6667, 0.3333, 0.1698], ["N", 0.8333, 0.6667, 0.1698], ["N", 0.8333, 0.1667, 0.1698], ["Ga", 0.0, 0.5, 0.2092], ["Ga", 0.1667, 0.8333, 0.2092], ["Ga", 0.0, 0.0, 0.2092], ["Ga", 0.1667, 0.3333, 0.2092], ["Ga", 0.3333, 0.6667, 0.2092], ["Ga", 0.3333, 0.1667, 0.2092], ["Ga", 0.5, 0.5, 0.2092], ["Ga", 0.6667, 0.8333, 0.2092], ["Ga", 0.5, 0.0, 0.2092], ["Ga", 0.6667, 0.3333, 0.2092], ["Ga", 0.8333, 0.6667, 0.2092], ["Ga", 0.8333, 0.1667, 0.2092], ["N", 0.1667, 0.6667, 0.2221], ["N", 0.3333, 1.0, 0.2221], ["N", 0.1667, 0.1667, 0.2221], ["N", 0.3333, 0.5, 0.2221], ["N", 0.5, 0.8333, 0.2221], ["N", 0.5, 0.3333, 0.2221], ["N", 0.6667, 0.6667, 0.2221], ["N", 0.8333, 1.0, 0.2221], ["N", 0.6667, 0.1667, 0.2221], ["N", 0.8333, 0.5, 0.2221], ["N", 0.0, 0.8333, 0.2221], ["N", 1.0, 0.3333, 0.2221], ["H", 0.3333, 1.0, 0.2426], ["H", 0.1667, 0.1667, 0.2426], ["H", 0.3333, 0.5, 0.2426], ["H", 0.5, 0.8333, 0.2426], ["H", 0.6667, 0.6667, 0.2426], ["H", 0.6667, 0.1667, 0.2426], ["H", 0.8333, 0.5, 0.2426], ["H", 0.0, 0.8333, 0.2426], ["H", 1.0, 0.3333, 0.2426], ["Ta", 0.8459, 0.1359, 0.8794], ["O", 0.6717, 0.3201, 0.958], ["O", 0.1148, 0.1385, 0.6514], ["Ca", 0.662, 0.7526, 0.6795], ["Ca", 0.0865, 0.977, 0.8833], ["Ca", 0.7005, 0.7515, 0.8877], ["O", 0.2818, 0.4673, 0.7305], ["O", 0.307, 0.7712, 0.6972], ["Ca", 0.7368, 0.2704, 0.6176], ["O", 0.1613, 0.4863, 0.6516], ["N", 0.8791, 0.9307, 0.8149], ["O", 0.4883, 0.4803, 0.9666], ["Ca", 0.448, 0.4538, 0.7094], ["Ca", 0.7951, 0.8024, 0.7348], ["N", 0.3552, 0.1683, 0.9627], ["O", 0.0231, 0.2697, 0.6856], ["O", 0.9287, 0.4329, 0.5982], ["Ca", 0.0174, 0.4848, 0.8739], ["Ta", 0.6946, 0.7872, 0.8116], ["O", 0.8441, 0.1588, 0.9597], ["O", 0.7035, 0.4601, 0.8322], ["Ta", 0.3214, 0.977, 0.9456], ["O", 0.1541, 0.5025, 0.9052], ["N", 0.6229, 0.196, 0.7877], ["Ca", 0.3591, 0.972, 0.6111], ["O", 0.598, 0.8989, 0.6627], ["O", 0.6453, 0.5137, 0.8916], ["Ca", 0.9696, 0.7666, 0.9425], ["Ca", 0.1413, 0.7826, 0.7478], ["Ca", 0.3517, 0.2128, 0.6469], ["O", 0.5198, 0.5189, 0.602], ["O", 0.0005, 0.687, 0.6567], ["O", 0.8087, 0.1512, 0.8422], ["Ca", 0.0048, 0.3569, 0.9391], ["O", 0.3141, 0.2928, 0.9165], ["O", 0.0324, 0.01, 0.9622], ["Ca", 0.368, 0.5721, 0.8328], ["Ca", 0.7284, 0.9565, 0.6237], ["Ca", 0.3313, 0.0015, 0.6966], ["O", 0.7642, 0.7468, 0.6411], ["O", 0.4861, 0.0045, 0.9643], ["O", 0.7261, 0.9777, 0.8996], ["Ca", 0.4919, 0.1744, 0.7474], ["Ca", 0.1051, 0.4873, 0.796], ["Ca", 0.232, 0.3732, 0.8857], ["O", 0.1326, 0.4505, 0.8418], ["O", 0.8494, 0.2865, 0.8985], ["O", 0.3923, 0.6641, 0.9663], ["O", 0.3846, 0.3921, 0.8499], ["Ta", 0.9628, 0.6882, 0.6929], ["O", 0.3722, 0.1739, 0.6031], ["O", 0.1095, 0.1209, 0.7436], ["O", 0.9074, 0.9546, 0.5994], ["Ca", 0.5492, 0.387, 0.9335], ["Ca", 0.3442, 0.5233, 0.6245], ["O", 0.1818, 0.8241, 0.964], ["O", 0.5896, 0.0376, 0.5993], ["Ca", 0.1629, 0.513, 0.7], ["O", 0.5343, 0.6579, 0.9191], ["O", 0.5698, 0.7111, 0.7221], ["O", 0.6784, 0.6644, 0.7837], ["O", 0.3273, 0.7019, 0.6056], ["Ca", 0.3761, 0.8072, 0.6563], ["Ca", 0.7683, 0.0983, 0.7897], ["O", 0.0104, 0.5849, 0.7153], ["Ca", 0.7749, 0.0986, 0.6849], ["Ca", 0.0018, 0.8785, 0.6297], ["Ca", 0.0801, 0.6063, 0.6227], ["Ca", 0.0439, 0.1948, 0.8292], ["O", 0.1901, 0.0121, 0.9238], ["O", 0.5165, 0.247, 0.8639], ["O", 0.5727, 0.857, 0.8022], ["O", 0.6016, 0.1309, 0.7081], ["O", 0.1571, 0.3315, 0.6075], ["O", 0.002, 0.2347, 0.7867], ["Ca", 0.3279, 0.1483, 0.8294], ["Ca", 0.6383, 0.3322, 0.6884], ["O", 0.7604, 0.6762, 0.9615], ["Ta", 0.5622, 0.6685, 0.955], ["O", 0.132, 0.8202, 0.6022], ["O", 0.6648, 0.3985, 0.6436], ["O", 0.8997, 0.8369, 0.9077], ["Ca", 0.5053, 0.8809, 0.7195], ["O", 0.7701, 0.6115, 0.6991], ["O", 0.8393, 0.9446, 0.6987], ["O", 0.818, 0.976, 0.7614], ["O", 0.0362, 0.5412, 0.96], ["O", 0.4106, 0.2428, 0.693], ["O", 0.9968, 0.8596, 0.7674], ["O", 0.174, 0.9458, 0.8455], ["O", 0.1613, 0.7217, 0.7913], ["Ca", 0.4678, 0.6107, 0.7599], ["O", 0.3397, 0.996, 0.6531], ["O", 0.7948, 0.6077, 0.6008], ["O", 0.3138, 0.5139, 0.7924], ["O", 0.6676, 0.8596, 0.9661], ["O", 0.6159, 0.6716, 0.8435], ["Ca", 0.0636, 0.0923, 0.6989], ["Ta", 0.5699, 0.4322, 0.8591], ["Ca", 0.3895, 0.9031, 0.7922], ["Ca", 0.6285, 0.4346, 0.7872], ["Ca", 0.6666, 0.1389, 0.9376], ["Ta", 0.0036, 0.0332, 0.7741], ["O", 0.3531, 0.8934, 0.9169], ["Ca", 0.2494, 0.6685, 0.9361], ["Ta", 0.6593, 0.5586, 0.6296], ["O", 0.1614, 0.307, 0.9621], ["O", 0.1638, 0.1244, 0.7992], ["Ta", 0.0511, 0.2737, 0.6468], ["O", 0.4873, 0.3882, 0.7526], ["O", 0.0737, 0.8698, 0.7063], ["O", 0.5073, 0.5286, 0.6557], ["Ca", 0.8469, 0.972, 0.9384], ["Ca", 0.0445, 0.828, 0.8122], ["N", 0.86, 0.1853, 0.6393], ["Ca", 0.6612, 0.2316, 0.8346], ["Ca", 0.2503, 0.3207, 0.7653], ["O", 0.3716, 0.94, 0.7487], ["N", 0.0251, 0.159, 0.8785], ["Ta", 0.2102, 0.178, 0.9454], ["N", 0.4976, 0.168, 0.7995]]}, "structure_after_r2scan": {"lattice_angstrom": [[9.567, 5.524, 0.0], [-9.567, 5.524, 0.0], [0.0, 0.0, 49.661]], "sites_fractional": [["Ga", 0.9899, 0.4883, 0.5645], ["Ga", 0.1542, 0.8245, 0.5657], ["Ga", 0.9895, 0.9955, 0.5675], ["Ga", 0.1631, 0.3263, 0.5702], ["Ga", 0.3311, 0.6741, 0.5686], ["Ga", 0.3318, 0.1653, 0.5677], ["Ga", 0.5024, 0.5018, 0.5652], ["Ga", 0.6575, 0.822, 0.5704], ["Ga", 0.5192, 0.0026, 0.5649], ["Ga", 0.6659, 0.338, 0.5563], ["Ga", 0.828, 0.6619, 0.5655], ["Ga", 0.8367, 0.1643, 0.5577], ["N", 0.1594, 0.6594, 0.5532], ["N", 0.3365, 0.9958, 0.5548], ["N", 0.1639, 0.163, 0.5543], ["N", 0.33, 0.4996, 0.5558], ["N", 0.4954, 0.8294, 0.552], ["N", 0.4951, 0.3315, 0.5518], ["N", 0.6653, 0.6624, 0.5517], ["N", 0.8266, 0.9944, 0.5514], ["N", 0.6726, 0.173, 0.5501], ["N", 0.8337, 0.5017, 0.5499], ["N", 0.9932, 0.831, 0.5526], ["N", 0.0052, 0.3301, 0.5517], ["Ga", 0.1673, 0.6667, 0.5137], ["Ga", 0.3333, 0.999, 0.5144], ["Ga", 0.1655, 0.1662, 0.5145], ["Ga", 0.3321, 0.5005, 0.5148], ["Ga", 0.4995, 0.8316, 0.5134], ["Ga", 0.4963, 0.3332, 0.512], ["Ga", 0.6668, 0.6671, 0.5132], ["Ga", 0.8323, 0.9962, 0.5125], ["Ga", 0.666, 0.1654, 0.5105], ["Ga", 0.8358, 0.5033, 0.5113], ["Ga", 0.999, 0.8333, 0.5134], ["Ga", 0.0034, 0.3347, 0.5123], ["N", 0.0, 0.5, 0.4998], ["N", 0.1667, 0.8333, 0.4998], ["N", 0.0, 0.0, 0.4998], ["N", 0.1667, 0.3333, 0.4998], ["N", 0.3333, 0.6667, 0.4998], ["N", 0.3333, 0.1667, 0.4998], ["N", 0.5, 0.5, 0.4998], ["N", 0.6667, 0.8333, 0.4998], ["N", 0.5, 0.0, 0.4998], ["N", 0.6667, 0.3333, 0.4998], ["N", 0.8333, 0.6667, 0.4998], ["N", 0.8333, 0.1667, 0.4998], ["Ga", 0.0, 0.5, 0.4604], ["Ga", 0.1667, 0.8333, 0.4604], ["Ga", 0.0, 0.0, 0.4604], ["Ga", 0.1667, 0.3333, 0.4604], ["Ga", 0.3333, 0.6667, 0.4604], ["Ga", 0.3333, 0.1667, 0.4604], ["Ga", 0.5, 0.5, 0.4604], ["Ga", 0.6667, 0.8333, 0.4604], ["Ga", 0.5, 0.0, 0.4604], ["Ga", 0.6667, 0.3333, 0.4604], ["Ga", 0.8333, 0.6667, 0.4604], ["Ga", 0.8333, 0.1667, 0.4604], ["N", 0.1667, 0.6667, 0.4475], ["N", 0.3333, 1.0, 0.4475], ["N", 0.1667, 0.1667, 0.4475], ["N", 0.3333, 0.5, 0.4475], ["N", 0.5, 0.8333, 0.4475], ["N", 0.5, 0.3333, 0.4475], ["N", 0.6667, 0.6667, 0.4475], ["N", 0.8333, 1.0, 0.4475], ["N", 0.6667, 0.1667, 0.4475], ["N", 0.8333, 0.5, 0.4475], ["N", 0.0, 0.8333, 0.4475], ["N", 1.0, 0.3333, 0.4475], ["Ga", 0.1667, 0.6667, 0.4081], ["Ga", 0.3333, 1.0, 0.4081], ["Ga", 0.1667, 0.1667, 0.4081], ["Ga", 0.3333, 0.5, 0.4081], ["Ga", 0.5, 0.8333, 0.4081], ["Ga", 0.5, 0.3333, 0.4081], ["Ga", 0.6667, 0.6667, 0.4081], ["Ga", 0.8333, 1.0, 0.4081], ["Ga", 0.6667, 0.1667, 0.4081], ["Ga", 0.8333, 0.5, 0.4081], ["Ga", 0.0, 0.8333, 0.4081], ["Ga", 1.0, 0.3333, 0.4081], ["N", 0.0, 0.5, 0.3952], ["N", 0.1667, 0.8333, 0.3952], ["N", 0.0, 0.0, 0.3952], ["N", 0.1667, 0.3333, 0.3952], ["N", 0.3333, 0.6667, 0.3952], ["N", 0.3333, 0.1667, 0.3952], ["N", 0.5, 0.5, 0.3952], ["N", 0.6667, 0.8333, 0.3952], ["N", 0.5, 0.0, 0.3952], ["N", 0.6667, 0.3333, 0.3952], ["N", 0.8333, 0.6667, 0.3952], ["N", 0.8333, 0.1667, 0.3952], ["Ga", 0.0, 0.5, 0.3558], ["Ga", 0.1667, 0.8333, 0.3558], ["Ga", 0.0, 0.0, 0.3558], ["Ga", 0.1667, 0.3333, 0.3558], ["Ga", 0.3333, 0.6667, 0.3558], ["Ga", 0.3333, 0.1667, 0.3558], ["Ga", 0.5, 0.5, 0.3558], ["Ga", 0.6667, 0.8333, 0.3558], ["Ga", 0.5, 0.0, 0.3558], ["Ga", 0.6667, 0.3333, 0.3558], ["Ga", 0.8333, 0.6667, 0.3558], ["Ga", 0.8333, 0.1667, 0.3558], ["N", 0.1667, 0.6667, 0.3429], ["N", 0.3333, 1.0, 0.3429], ["N", 0.1667, 0.1667, 0.3429], ["N", 0.3333, 0.5, 0.3429], ["N", 0.5, 0.8333, 0.3429], ["N", 0.5, 0.3333, 0.3429], ["N", 0.6667, 0.6667, 0.3429], ["N", 0.8333, 1.0, 0.3429], ["N", 0.6667, 0.1667, 0.3429], ["N", 0.8333, 0.5, 0.3429], ["N", 0.0, 0.8333, 0.3429], ["N", 1.0, 0.3333, 0.3429], ["H", 0.3333, 1.0, 0.3224], ["H", 0.1667, 0.1667, 0.3224], ["H", 0.3333, 0.5, 0.3224], ["H", 0.5, 0.8333, 0.3224], ["H", 0.6667, 0.6667, 0.3224], ["H", 0.6667, 0.1667, 0.3224], ["H", 0.8333, 0.5, 0.3224], ["H", 0.0, 0.8333, 0.3224], ["H", 1.0, 0.3333, 0.3224], ["Ga", 0.0053, 0.5072, 0.9969], ["Ga", 0.1662, 0.8295, 0.0024], ["Ga", 0.0065, 0.0032, 0.9991], ["Ga", 0.1657, 0.3308, 0.9998], ["Ga", 0.3409, 0.6667, 0.0018], ["Ga", 0.3386, 0.1685, 0.0007], ["Ga", 0.4948, 0.49, 0.0036], ["Ga", 0.6718, 0.8456, 0.0034], ["Ga", 0.5004, 0.0027, 0.002], ["Ga", 0.6692, 0.3326, 0.9957], ["Ga", 0.817, 0.6637, 0.9979], ["Ga", 0.8373, 0.1682, 0.9979], ["N", 0.1728, 0.667, 0.0131], ["N", 0.3307, 0.9989, 0.0139], ["N", 0.1706, 0.1674, 0.0132], ["N", 0.3298, 0.4951, 0.0139], ["N", 0.5015, 0.8377, 0.0144], ["N", 0.5061, 0.3302, 0.0136], ["N", 0.6587, 0.6681, 0.0138], ["N", 0.843, 0.0066, 0.0132], ["N", 0.6712, 0.1691, 0.012], ["N", 0.8336, 0.5036, 0.0102], ["N", 0.9947, 0.8283, 0.0111], ["N", 0.0012, 0.3371, 0.0115], ["Ga", 0.1667, 0.6656, 0.0524], ["Ga", 0.3331, 0.0002, 0.0529], ["Ga", 0.1671, 0.1669, 0.0523], ["Ga", 0.332, 0.4987, 0.0529], ["Ga", 0.4998, 0.834, 0.0532], ["Ga", 0.5016, 0.332, 0.0526], ["Ga", 0.6664, 0.6669, 0.0529], ["Ga", 0.8358, 0.0025, 0.0524], ["Ga", 0.6684, 0.1684, 0.0515], ["Ga", 0.8331, 0.5, 0.0506], ["Ga", 0.9982, 0.8325, 0.0517], ["Ga", 0.9999, 0.334, 0.0512], ["N", 0.0, 0.5, 0.0652], ["N", 0.1667, 0.8333, 0.0652], ["N", 0.0, 0.0, 0.0652], ["N", 0.1667, 0.3333, 0.0652], ["N", 0.3333, 0.6667, 0.0652], ["N", 0.3333, 0.1667, 0.0652], ["N", 0.5, 0.5, 0.0652], ["N", 0.6667, 0.8333, 0.0652], ["N", 0.5, 0.0, 0.0652], ["N", 0.6667, 0.3333, 0.0652], ["N", 0.8333, 0.6667, 0.0652], ["N", 0.8333, 0.1667, 0.0652], ["Ga", 0.0, 0.5, 0.1046], ["Ga", 0.1667, 0.8333, 0.1046], ["Ga", 0.0, 0.0, 0.1046], ["Ga", 0.1667, 0.3333, 0.1046], ["Ga", 0.3333, 0.6667, 0.1046], ["Ga", 0.3333, 0.1667, 0.1046], ["Ga", 0.5, 0.5, 0.1046], ["Ga", 0.6667, 0.8333, 0.1046], ["Ga", 0.5, 0.0, 0.1046], ["Ga", 0.6667, 0.3333, 0.1046], ["Ga", 0.8333, 0.6667, 0.1046], ["Ga", 0.8333, 0.1667, 0.1046], ["N", 0.1667, 0.6667, 0.1175], ["N", 0.3333, 1.0, 0.1175], ["N", 0.1667, 0.1667, 0.1175], ["N", 0.3333, 0.5, 0.1175], ["N", 0.5, 0.8333, 0.1175], ["N", 0.5, 0.3333, 0.1175], ["N", 0.6667, 0.6667, 0.1175], ["N", 0.8333, 1.0, 0.1175], ["N", 0.6667, 0.1667, 0.1175], ["N", 0.8333, 0.5, 0.1175], ["N", 0.0, 0.8333, 0.1175], ["N", 1.0, 0.3333, 0.1175], ["Ga", 0.1667, 0.6667, 0.1569], ["Ga", 0.3333, 1.0, 0.1569], ["Ga", 0.1667, 0.1667, 0.1569], ["Ga", 0.3333, 0.5, 0.1569], ["Ga", 0.5, 0.8333, 0.1569], ["Ga", 0.5, 0.3333, 0.1569], ["Ga", 0.6667, 0.6667, 0.1569], ["Ga", 0.8333, 1.0, 0.1569], ["Ga", 0.6667, 0.1667, 0.1569], ["Ga", 0.8333, 0.5, 0.1569], ["Ga", 0.0, 0.8333, 0.1569], ["Ga", 1.0, 0.3333, 0.1569], ["N", 0.0, 0.5, 0.1698], ["N", 0.1667, 0.8333, 0.1698], ["N", 0.0, 0.0, 0.1698], ["N", 0.1667, 0.3333, 0.1698], ["N", 0.3333, 0.6667, 0.1698], ["N", 0.3333, 0.1667, 0.1698], ["N", 0.5, 0.5, 0.1698], ["N", 0.6667, 0.8333, 0.1698], ["N", 0.5, 0.0, 0.1698], ["N", 0.6667, 0.3333, 0.1698], ["N", 0.8333, 0.6667, 0.1698], ["N", 0.8333, 0.1667, 0.1698], ["Ga", 0.0, 0.5, 0.2092], ["Ga", 0.1667, 0.8333, 0.2092], ["Ga", 0.0, 0.0, 0.2092], ["Ga", 0.1667, 0.3333, 0.2092], ["Ga", 0.3333, 0.6667, 0.2092], ["Ga", 0.3333, 0.1667, 0.2092], ["Ga", 0.5, 0.5, 0.2092], ["Ga", 0.6667, 0.8333, 0.2092], ["Ga", 0.5, 0.0, 0.2092], ["Ga", 0.6667, 0.3333, 0.2092], ["Ga", 0.8333, 0.6667, 0.2092], ["Ga", 0.8333, 0.1667, 0.2092], ["N", 0.1667, 0.6667, 0.2221], ["N", 0.3333, 1.0, 0.2221], ["N", 0.1667, 0.1667, 0.2221], ["N", 0.3333, 0.5, 0.2221], ["N", 0.5, 0.8333, 0.2221], ["N", 0.5, 0.3333, 0.2221], ["N", 0.6667, 0.6667, 0.2221], ["N", 0.8333, 1.0, 0.2221], ["N", 0.6667, 0.1667, 0.2221], ["N", 0.8333, 0.5, 0.2221], ["N", 0.0, 0.8333, 0.2221], ["N", 1.0, 0.3333, 0.2221], ["H", 0.3333, 1.0, 0.2426], ["H", 0.1667, 0.1667, 0.2426], ["H", 0.3333, 0.5, 0.2426], ["H", 0.5, 0.8333, 0.2426], ["H", 0.6667, 0.6667, 0.2426], ["H", 0.6667, 0.1667, 0.2426], ["H", 0.8333, 0.5, 0.2426], ["H", 0.0, 0.8333, 0.2426], ["H", 1.0, 0.3333, 0.2426], ["Ta", 0.854, 0.1505, 0.8858], ["O", 0.6657, 0.3219, 0.959], ["O", 0.1252, 0.1412, 0.6548], ["Ca", 0.6691, 0.7494, 0.6805], ["Ca", 0.0777, 0.986, 0.8822], ["Ca", 0.7002, 0.7539, 0.8847], ["O", 0.2783, 0.4507, 0.7283], ["O", 0.3088, 0.7662, 0.694], ["Ca", 0.7424, 0.2674, 0.618], ["O", 0.166, 0.4811, 0.6515], ["N", 0.8948, 0.9251, 0.8208], ["O", 0.4944, 0.4841, 0.9662], ["Ca", 0.45, 0.4441, 0.7081], ["Ca", 0.7982, 0.8074, 0.7368], ["N", 0.3463, 0.1669, 0.9621], ["O", 0.027, 0.2707, 0.6861], ["O", 0.9325, 0.4329, 0.5987], ["Ca", 0.0074, 0.4716, 0.8719], ["Ta", 0.7061, 0.7941, 0.8094], ["O", 0.8424, 0.1603, 0.9609], ["O", 0.7307, 0.4651, 0.8305], ["Ta", 0.3184, 0.979, 0.945], ["O", 0.1486, 0.5087, 0.9048], ["N", 0.6186, 0.18, 0.7855], ["Ca", 0.3554, 0.9764, 0.6101], ["O", 0.605, 0.8986, 0.6658], ["O", 0.6602, 0.5207, 0.8896], ["Ca", 0.9706, 0.7794, 0.9412], ["Ca", 0.1494, 0.7825, 0.7504], ["Ca", 0.3579, 0.2129, 0.6475], ["O", 0.5192, 0.5009, 0.6029], ["O", 0.008, 0.6824, 0.6598], ["O", 0.86, 0.2188, 0.8507], ["Ca", 0.0103, 0.3535, 0.9382], ["O", 0.3305, 0.3073, 0.9162], ["O", 0.0295, 0.0089, 0.9618], ["Ca", 0.3907, 0.5866, 0.83], ["Ca", 0.7436, 0.9521, 0.6236], ["Ca", 0.3108, 0.9785, 0.6958], ["O", 0.771, 0.7414, 0.6427], ["O", 0.4798, 0.005, 0.9651], ["O", 0.7169, 0.9774, 0.8992], ["Ca", 0.4918, 0.17, 0.7457], ["Ca", 0.118, 0.506, 0.7974], ["Ca", 0.2494, 0.3975, 0.8857], ["O", 0.1551, 0.4645, 0.8441], ["O", 0.8347, 0.2837, 0.9056], ["O", 0.3945, 0.666, 0.9657], ["O", 0.3991, 0.3994, 0.8496], ["Ta", 0.9677, 0.6846, 0.6958], ["O", 0.3586, 0.1724, 0.6037], ["O", 0.0428, 0.1002, 0.7492], ["O", 0.9443, 0.9801, 0.6027], ["Ca", 0.5601, 0.3982, 0.9308], ["Ca", 0.3484, 0.5212, 0.6235], ["O", 0.1792, 0.8251, 0.9636], ["O", 0.5832, 0.0454, 0.6005], ["Ca", 0.1667, 0.5117, 0.6985], ["O", 0.5384, 0.6547, 0.918], ["O", 0.5747, 0.7111, 0.7233], ["O", 0.6808, 0.6556, 0.784], ["O", 0.3216, 0.6955, 0.6064], ["Ca", 0.3911, 0.8127, 0.6531], ["Ca", 0.7863, 0.1436, 0.7706], ["O", 0.0188, 0.585, 0.7186], ["Ca", 0.7854, 0.1011, 0.6849], ["Ca", 0.0082, 0.8733, 0.6303], ["Ca", 0.0843, 0.6034, 0.6235], ["Ca", 0.0507, 0.2336, 0.8284], ["O", 0.1871, 0.0113, 0.9224], ["O", 0.5355, 0.2578, 0.8613], ["O", 0.5496, 0.8226, 0.8098], ["O", 0.6405, 0.1435, 0.7129], ["O", 0.1576, 0.3275, 0.608], ["O", 0.9878, 0.273, 0.7898], ["Ca", 0.3361, 0.1543, 0.8295], ["Ca", 0.6458, 0.321, 0.6891], ["O", 0.7634, 0.6778, 0.9617], ["Ta", 0.5639, 0.67, 0.9538], ["O", 0.1319, 0.8131, 0.6026], ["O", 0.6686, 0.3948, 0.6445], ["O", 0.8946, 0.8387, 0.9068], ["Ca", 0.5087, 0.8759, 0.7159], ["O", 0.7767, 0.6119, 0.7024], ["O", 0.8414, 0.9464, 0.702], ["O", 0.788, 0.9358, 0.7745], ["O", 0.0446, 0.5368, 0.9611], ["O", 0.419, 0.2282, 0.6959], ["O", 0.0134, 0.8573, 0.7735], ["O", 0.1779, 0.9548, 0.8474], ["O", 0.1819, 0.7345, 0.7936], ["Ca", 0.4694, 0.5893, 0.7593], ["O", 0.3444, 0.9962, 0.653], ["O", 0.7982, 0.6066, 0.6013], ["O", 0.3091, 0.5005, 0.7913], ["O", 0.6709, 0.8598, 0.9658], ["O", 0.6326, 0.662, 0.841], ["Ca", 0.0641, 0.1, 0.7022], ["Ta", 0.5911, 0.4447, 0.856], ["Ca", 0.4189, 0.9225, 0.7911], ["Ca", 0.6263, 0.4193, 0.7861], ["Ca", 0.6647, 0.1427, 0.9387], ["Ta", 0.9919, 0.0078, 0.7832], ["O", 0.359, 0.8988, 0.9173], ["Ca", 0.2465, 0.6701, 0.9354], ["Ta", 0.663, 0.554, 0.6298], ["O", 0.164, 0.3045, 0.9623], ["O", 0.1587, 0.144, 0.8011], ["Ta", 0.0581, 0.2712, 0.6465], ["O", 0.4821, 0.3832, 0.7521], ["O", 0.0722, 0.8662, 0.7101], ["O", 0.5106, 0.5241, 0.6568], ["Ca", 0.85, 0.9798, 0.9368], ["Ca", 0.0524, 0.8052, 0.8176], ["N", 0.8666, 0.1843, 0.6401], ["Ca", 0.6718, 0.2272, 0.831], ["Ca", 0.2245, 0.309, 0.764], ["O", 0.3737, 0.9354, 0.7459], ["N", 0.0289, 0.1753, 0.8967], ["Ta", 0.2105, 0.1828, 0.9421], ["N", 0.4947, 0.1683, 0.7991]]}, "definitions": "The barrier for holes is the channel's valence edge less the insulator's, and that for electrons is the insulator's conduction edge less the channel's. By our own rule, the glass's valence edge passes over one filled level for every 20 anions, which in oxides usually puts it 0.2 to 0.7 eV under the highest, and with nitrogen can put it further. Its conduction edge passes over up to as many empty levels that are spread over fewer than ten atoms.", "run_times": ["r²SCAN and HSE06 on the channel's crystal (4 atoms): 11 s on 16 vCPUs (Intel Xeon).", "melt, quench and vibrations of the glass with PET-MAD, 6 runs (112 atoms): 2,282 to 2,369 s each on 4 vCPUs (AMD EPYC).", "r²SCAN relaxation of the glass in the DFT code, 6 runs (112 atoms): 209 to 995 s each on 16 vCPUs (AMD EPYC, Intel Xeon).", "levels of the glass in the DFT code, once with HSE06 and twice with dielectric-dependent PBE0, 6 runs (112 atoms): 305 to 668 s each on 16 vCPUs (AMD EPYC, Intel Xeon).", "melt and quench of the insulator on the channel with PET-MAD, 10 runs (289 atoms): 1,284 to 3,739 s each on 16 vCPUs (AMD EPYC).", "r²SCAN relaxation of the stack in the DFT code, 10 runs (379 atoms): 475 to 1,218 s each on 16 vCPUs (AMD EPYC, Intel Xeon)."]}